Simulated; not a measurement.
{"formula": "La3PdN", "space_group": "P2/m", "property": "electric field gradients and quadrupole couplings", "method": {"name": "r²SCAN+rVV10", "program": "dft", "known_error": "In our tests on 74 crystals, none a known magnet or with a U, 83 quadrupole couplings lay typically 10% from the measured ones, but small ones can be far off, and in four salts with nearly degenerate d orbitals Fe's Mössbauer splittings were mostly 1.6 to 3 times too large."}, "notes": ["The gradients are for atoms at rest. Vzz is the tensor's principal value of largest size. A coupling is the size of eQVzz/h, for the isotope's tabulated quadrupole moment Q (Stone, IAEA, INDC(NDS)-0833, 2021). A site's number counts its element's sites in the structure's order.", "The gradients are those of the magnetic state, whose order, uneven filling of the orbitals or slight distortion can give a site a gradient or an asymmetry that the structure's symmetry forbids. Where it makes a site's atoms differ, the largest is given. An NQR line leaves out the hyperfine field of that order, which would split it."], "caution": "Some of these results are doubtful; see the notes after them.", "structure": {"cell": {"a": 7.8, "b": 3.761, "c": 8.824, "beta": 106.76}, "sites": [["La", "2m", 0.2025, 0, 0.4605], ["La", "2m", 0.4077, 0, 0.1552], ["La", "2n", 0.1642, 0.5, 0.8049], ["Pd", "1a", 0, 0, 0], ["Pd", "1h", 0.5, 0.5, 0.5], ["N", "1e", 0.5, 0.5, 0], ["N", "1f", 0, 0.5, 0.5]], "relaxed_in": "r²SCAN+rVV10", "starting_structure": "a calculated one from the Alexandria database"}, "values": {"sites": {"La1": {"Vzz_1e21_V_per_m2": 17.1, "asymmetry": 0.19, "isotope": "139La", "quadrupole_coupling_size_MHz": 85.0, "highest_NQR_line_MHz": 18.1}, "La2": {"Vzz_1e21_V_per_m2": 10.9, "asymmetry": 0.84, "isotope": "139La", "quadrupole_coupling_size_MHz": 54.2, "highest_NQR_line_MHz": 10.7}, "La3": {"Vzz_1e21_V_per_m2": -15.8, "asymmetry": 0.85, "isotope": "139La", "quadrupole_coupling_size_MHz": 78.6, "highest_NQR_line_MHz": 15.5}, "Pd1": {"Vzz_1e21_V_per_m2": null}, "Pd2": {"Vzz_1e21_V_per_m2": null}, "N1": {"Vzz_1e21_V_per_m2": 0.75, "asymmetry": 0.97, "Vzz_axis": "towards a neighbouring La", "isotope": "14N", "quadrupole_coupling_size_MHz": 0.37, "highest_NQR_line_MHz": 0.367}, "N2": {"Vzz_1e21_V_per_m2": -0.52, "asymmetry": 0.47, "Vzz_axis": "along a", "isotope": "14N", "quadrupole_coupling_size_MHz": 0.257, "highest_NQR_line_MHz": 0.223}}}, "ground_state": {"method": "r²SCAN+rVV10", "program": "dft", "energy_above_hull_meV_per_atom": 94, "magnetic_order": "ferromagnetic"}, "notes_on_the_results": {"notes": ["In 10²¹ V/m², Vzz comes out as +7.25 (asymmetry 0.68) at Pd1 and −23.9 (asymmetry 0.36) at Pd2. That isn't given as a value, since it's what is left of large parts that cancel, on which our codes have disagreed.", "By Löwdin's projections, N1's p orbital along the axis of Vzz holds 1.36 electrons, and the two across it 1.37 each on average; N2's p orbital along the axis of Vzz holds 1.37 electrons, and the two across it 1.35 each on average. These counts move charge from anions to cations, so they compare only between sites with like neighbours, and to about 0.03 electron. In our tests an imbalance of under 0.2 electron followed the gradient poorly.", "At La1, La2 and La3, a coarser mesh of k-points may change the gradient by up to a quarter, or by 0.04 × 10²¹ V/m² where it is small.", "Where the asymmetry is near 1, Vzz's sign and axis say little.", "The remaining notes are on the crystal's structure and ground state.", "The crystal lies 94 meV per atom above another structure of this formula, one built by analogy with a form of La₃ZnN, in space group Pnma.", "DFT often gives a metal weak moments that the real one lacks, so this one's may not be real."]}, "run_times": {"this_property": ["r²SCAN+rVV10 single point with electric field gradients, 2 runs (10 atoms, spin-polarised): 2.5 min (756 k-points) and 5.1 min (1,584 k-points) on 16 vCPUs (Intel Xeon).", "r²SCAN+rVV10 single point (10 atoms, 360 k-points, spin-polarised): 94 s on 16 vCPUs (Intel Xeon).", "Together these used 2.5 vCPU-hours."]}}